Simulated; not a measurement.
{"formula": "Zr4AuZn5", "space_group": "C2/m", "property": "electric field gradients and quadrupole couplings", "method": {"name": "r²SCAN", "program": "dft", "known_error": "These runs use's own PAW data, which differ from the ground state's."}, "notes": ["The gradients are for atoms at rest. Vzz is the tensor's principal value of largest size. A coupling is the size of eQVzz/h, for the isotope's tabulated quadrupole moment Q (Stone, IAEA, INDC(NDS)-0833, 2021). A site's number counts its element's sites in the structure's order.", "Spin–orbit coupling is left out, which can move the gradients at and beside Au. In our tests it moved some heavy elements' by next to nothing, and Bi's in Bi₂Se₃ by over half."], "caution": "Some of these results are doubtful; see the notes after them.", "values": {"sites": {"Zr1": {"Vzz_1e21_V_per_m2": -4.38, "asymmetry": 0.37, "isotope": "91Zr", "quadrupole_coupling_size_MHz": 18.6, "highest_NQR_line_MHz": 5.44}, "Zr2": {"Vzz_1e21_V_per_m2": -3.91, "asymmetry": 0.3, "isotope": "91Zr", "quadrupole_coupling_size_MHz": 16.6, "highest_NQR_line_MHz": 4.91}, "Au": {"Vzz_1e21_V_per_m2": 11.8, "asymmetry": 0.9, "Vzz_axis": "at 76° to its shortest bond (to Zn)", "isotope": "197Au", "quadrupole_coupling_size_MHz": 157, "highest_NQR_line_MHz": 88.3}, "Zn1": {"Vzz_1e21_V_per_m2": -3.65, "asymmetry": 0.56, "isotope": "67Zn", "quadrupole_coupling_size_MHz": 10.8, "highest_NQR_line_MHz": 3.06}, "Zn2": {"Vzz_1e21_V_per_m2": 7.45, "asymmetry": 0.1, "isotope": "67Zn", "quadrupole_coupling_size_MHz": 22.0, "highest_NQR_line_MHz": 6.58}, "Zn3": {"Vzz_1e21_V_per_m2": 2.44, "asymmetry": 0.93, "isotope": "67Zn", "quadrupole_coupling_size_MHz": 7.21, "highest_NQR_line_MHz": 1.93}}}, "structure": {"cell": {"a": 15.123, "b": 4.211, "c": 5.657, "beta": 96.83}, "sites": [["Zr", "4i", 0.1847, 0, 0.3617], ["Zr", "4i", 0.3886, 0, 0.2379], ["Au", "2a", 0, 0, 0], ["Zn", "2c", 0, 0, 0.5], ["Zn", "4i", 0.2377, 0, 0.8713], ["Zn", "4i", 0.4262, 0, 0.7519]], "relaxed_in": "r²SCAN", "starting_structure": "a calculated one from the Alexandria database"}, "ground_state": {"method": "r²SCAN", "program": "dft", "energy_above_hull_meV_per_atom": 76, "magnetic_order": "none"}, "notes_on_the_results": {"notes": ["By Löwdin's projections in the DFT code, Au's d orbitals hold 9.66 electrons, and dxy + dx²−y² − (dxz + dyz)/2 − dz² is 0.00, with z along the axis of Vzz. These counts move charge from anions to cations, so they compare only between sites with like neighbours, and to about 0.03 electron. A positive imbalance makes Vzz more positive, but uneven p orbitals, which aren't counted, often outweigh it.", "The gradient at Au is less sure than the known error says. Those of linear gold(I) were 11 to 38% too small, and those of square-planar gold(III) up to 1.9 mm/s off, most of all where the measured one is near zero.", "At Zr1, Zr2, Zn1, Zn2 and Zn3, a coarser mesh of k-points may change the gradient by up to a quarter, or by 0.04 × 10²¹ V/m² where it is small.", "Where the asymmetry is near 1, Vzz's sign and axis say little."]}, "run_times": {"this_property": ["r²SCAN single point with electric field gradients (10 atoms, 2,560 k-points): 40 s on 16 vCPUs (Intel Xeon).", "r²SCAN single point with electric field gradients on a coarser k-mesh as a check (10 atoms, 1,152 k-points): 1.8 min on 4 vCPUs (Intel Xeon).", "r²SCAN single point (10 atoms, 576 k-points): 20 s on 16 vCPUs (AMD EPYC).", "Together these used 23 vCPU-minutes."]}}